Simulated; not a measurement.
{"formula": "Ca2EuV2O8", "space_group": "R-3m", "property": "Mössbauer parameters", "of": {"nucleus": "151Eu"}, "method": {"name": "r²SCAN", "program": "dft", "known_error": "In our tests its isomer shifts missed 26 measured ones by 1.3 mm/s on average, of a range of 14."}, "notes": ["The parameters are for atoms at rest. Velocities are for the γ ray of 21.54 keV. The coupling is eQVzz, for the ground level's tabulated quadrupole moment Q of +903 mb (Stone, IAEA, INDC(NDS)-0833, 2021).", "The isomer shift is against EuF₃, from the density at the nucleus by a straight line that is fitted to the measured shifts of 26 sites. It spreads the shifts of Eu(II) about half as widely again as they are measured. For Eu(III) it has held only in oxides and a fluoride. Beside Cl and Br, r²SCAN left that ion partly divalent, and its shift 4 mm/s too low. We haven't compared this nucleus's calculated couplings with measured ones.", "Spin–orbit coupling is left out, which can move the gradients at and beside Eu. In our tests it moved some heavy elements' by next to nothing, and Bi's in Bi₂Se₃ by over half.", "The gradients are those of the magnetic state, whose order, uneven filling of the orbitals or slight distortion can give a site a gradient or an asymmetry that the structure's symmetry forbids.", "The remaining notes are on the crystal's structure and ground state.", "r²SCAN can make the volume of a compound of divalent Eu 5% too small.", "r²SCAN puts europium's filled 4f states too high, so the real gap may be much wider than r²SCAN's.", "r²SCAN can choose the wrong magnetic order, or give one to a crystal that really has none."], "caution": "The crystal's structure or ground state is in some doubt; see the notes after the results.", "values": {"sites": {"Eu": {"isomer_shift_mm_per_s": -11.8, "quadrupole_coupling_mm_per_s": -34.71, "Vzz_1e21_V_per_m2": -27.6, "asymmetry": 0, "Vzz_axis": "along c"}}}, "structure": {"cell": {"a": 5.523, "c": 19.133}, "sites": [["Ca", "6c", 0, 0, 0.1981], ["Eu", "3a", 0, 0, 0], ["V", "6c", 0, 0, 0.4057], ["O", "6c", 0, 0, 0.3165], ["O", "18h", 0.1647, 0.8353, 0.1028]], "relaxed_in": "r²SCAN", "starting_structure": "a calculated one from the Open Quantum Materials Database"}, "ground_state": {"method": "r²SCAN", "program": "dft", "energy_above_hull_meV_per_atom": 9, "magnetic_order": "ferromagnetic", "kind_of_order_is_decided_in_this_method": false}, "notes_on_the_results": {"notes": ["No hyperfine field is given, since in our tests at Eu and Gd its contact part was 3 to 8 times the whole measured field.", "The remaining notes are on the crystal's structure and ground state.", "The magnetic order is undecided, since the lowest states are too close to rank with confidence.", "The gap depends on the order: in r²SCAN and on the same k-points, another state, with opposed spins and no net moment, has a gap that is 0.07 eV wider."]}, "run_times": {"this_property": ["r²SCAN single point with electric field gradients (13 atoms, 256 k-points, spin-polarised): 65 s on 4 vCPUs (Intel Xeon)."]}}